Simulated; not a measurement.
{"formula": "ScCuAu4Al2", "space_group": "R-3m", "property": "optical response and colour of a metal", "method": {"name": "r²SCAN", "program": "dft", "known_error": "In our tests on 21 metals, its reflectance near 633 nm missed the measured one by 4 percentage points in the median, but by 19 to 28 in copper, TiN and AuAl₂, and in an earlier test by 38 in VN."}, "notes": ["The spectrum is that of independent particles, without local fields or spin–orbit coupling. The free electrons' damping isn't calculated, but taken as 0.1 eV. The transitions between bands are smeared by 0.1 eV, and their lifetimes, which would smooth peaks and dips, are left out.", "A reflectance is a flat surface's at normal incidence, and the colour is that of its mirror reflection in daylight. They and ε are means over polarisations. The film is free-standing and has that mean ε, and the sunlight is AM1.5G. The sphere is far smaller than the wavelength, and a value for a range is a mean over photon energy.", "r²SCAN puts the filled d bands of Au too high, so any transitions from them begin too low, in a true metal by some tenths of an eV.", "The lowest plasmon is taken as the first energy at which ε₁ rises through zero with an ε₂ under 2, or under 5 if that zero is sharp. The strongest peak of energy loss can lie far higher. Over 8 eV ε₁ often grazes zero, so the plasmon can be many eV wide, and another zero could have counted. Its energy hasn't been tested against measurement."], "structure": {"cell": {"a": 4.406, "c": 23.823}, "sites": [["Sc", "3a", 0, 0, 0], ["Cu", "3b", 0, 0, 0.5], ["Au", "6c", 0, 0, 0.1285], ["Au", "6c", 0, 0, 0.3891], ["Al", "6c", 0, 0, 0.2449]], "relaxed_in": "r²SCAN", "starting_structure": "a calculated one from the Alexandria database"}, "values": {"unscreened_plasma_energy_of_free_electrons_eV": 5.84, "least_unscreened_plasma_energy_over_polarisations_eV": 5.47, "polarisation_of_plasmon_and_onset": "none, as they are those of the mean ε", "lowest_plasmon_eV": 11.92, "interband_onset_eV": null, "reflectance_percent": {"450 nm": 53, "550 nm": 54, "633 nm": 63, "650 nm": 66}, "permittivity_at_633_nm": {"ε1": -8.2, "ε2": 11}, "interband_ε2": {"0.5 eV": 108, "0.75 eV": 73, "1 eV": 48, "1.25 eV": 24, "1.5 eV": 16, "2 eV": 11, "3 eV": 11, "5 eV": 5.6}, "plasmonic_quality_−ε1/ε2_at_633_nm": 0.76, "colour_CIELAB": {"L*": 80, "a*": 2, "b*": 2, "C*": 3}, "sunlight_absorbed_by_an_opaque_piece_percent": 29, "daylight_through_a_10_nm_film_percent": 32, "width_of_hyperbolic_range_eV": 0.0, "absorption_of_a_small_sphere_in_water_um2_per_um3": {"400 to 700 nm": 21, "700 to 1350 nm": 3.1}, "mean_interband_ε2_from_800_to_2500_nm": 49}, "ground_state": {"method": "r²SCAN", "program": "dft", "energy_above_hull_meV_per_atom": 85, "magnetic_order": "none"}, "notes_on_the_results": {"notes": ["The free electrons' plasma energy is 5.84 eV (6.0 across c and 5.5 along c). With the transitions between bands, the lowest plasmon lies at 11.92 eV, where the mean ε₁ rises through zero and ε₂, with the free electrons' part, is 1.8.", "Up to 8 eV, the mean ε₂ of the transitions between bands has a local peak of 14 at 2.4 eV. It is already over 1 at 0.3 eV, the lowest energy that is looked at, so no onset is given. A clear window, in which it stays under 1 just above the plasmon, is looked for only where the plasmon lies under 5 eV.", "At 633 nm, depending on the polarisation, it reflects 60% across c and 69% along c, a contrast of 9 points.", "The absorption of a small sphere of it in water has no strong, clear peak between 0.5 and 5 eV, but rises to 87 μm² per μm³ by 5 eV. The sphere's plasmon needs ε₁ near −3.5 and a small ε₂.", "From 6.85 eV to 6.94 eV, ε₁ is negative for one polarisation and positive for another. But to count as hyperbolic it has to be larger in size than ε₂ in both, and no such range is 0.05 eV wide. Within that stretch it comes nearest at 6.88 eV, where ε is −0.58 + 4.3i across c and 0.03 + 4.2i along c."]}, "run_times": {"this_property": ["r²SCAN single point with independent-particle optics (8 atoms, 500 k-points, 104 bands, k·p interpolation between the k-points): 37 s on 4 vCPUs (AMD EPYC)."]}}